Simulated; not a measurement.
{"formula": "Ca3PtIn3Si2", "space_group": "P-62m", "property": "relaxed structure and formation energy", "method": {"name": "r²SCAN", "program": "dft", "known_error": "On alloys and other crystals with few anions or none in our tests, it missed measured formation enthalpies by 0.05 eV per atom and volumes by 1.5% on average. Its competing phases and elements may have used any of our builds. Put on one zero, their energies agreed within 0.13 meV per atom in nine of ten, but about one magnetic run in fifty ended in another state."}, "notes": ["A learned potential took the relaxation's first steps, and DFT finished it. No distortion of lower symmetry was looked for, except any that an order of spins or orbitals brings, so the crystal may be unstable against one.", "The values with spin–orbit coupling rest on a further run, with no atom moved. All the others leave it out.", "The hull is built from a list of measured and predicted phases of these elements, in the same method. Most of those were relaxed by a learned potential and then loosely by DFT, which in a few left the potential's cell as it was.", "In our tests the cohesive energies of 22 transition metals missed by 0.4 eV per atom on average, and a compound carries its elements' errors in proportion.", "The states at the Fermi level are averaged over about 0.1 eV.", "The formation energy is relative to fcc Ca, fcc Pt, tetragonal In and diamond Si.", "Our list of phases has no other structure of this formula, so none was compared."], "values": {"formation_energy_eV_per_atom": -0.675, "energy_above_hull_meV_per_atom": 83, "cohesive_energy_eV_per_atom": 3.84, "band_gap_eV": 0.0, "states_at_fermi_level_per_eV_per_atom": 0.26, "unenhanced_sommerfeld_coefficient_mJ_per_K2_per_mol_of_atoms": 0.62, "density_g_per_cm3": 5.87, "volume_Å3_per_atom": 22.49, "magnetic_order": "none", "formation_energy_with_spin_orbit_eV_per_atom": -0.671, "band_gap_with_spin_orbit_eV": 0.0, "states_at_fermi_level_with_spin_orbit_per_eV_per_atom": 0.26, "dimensions_of_bonding": 3, "is_polar": false, "nearest_neighbours_Å": {"In–Si": 2.79, "Pt–In": 2.85, "Ca–Pt": 3.02}, "neighbours": {"Ca": "1 Pt at 3.02 Å, 4 Si at 3.11 Å, 6 In (2 at 3.30 and 4 at 3.44 Å) and 4 Ca at 3.79 Å", "Pt": "6 In at 2.85 Å and 3 Ca at 3.02 Å", "In": "2 Si at 2.79 Å, 2 Pt at 2.85 Å, 2 In at 3.12 Å and 6 Ca (2 at 3.30 and 4 at 3.44 Å)", "Si": "3 In at 2.79 Å and 6 Ca at 3.11 Å"}, "lowest_mixture_of_other_formulas": [{"formula": "CaIn2", "space_group": "P6_3/mmc", "share_of_atoms": 0.5, "formation_energy_eV_per_atom": -0.594, "structure_is_from": "the Materials Project"}, {"formula": "Ca2PtSi3", "space_group": "P6/mmm", "share_of_atoms": 0.333, "formation_energy_eV_per_atom": -0.848, "structure_is_by_analogy": true}, {"formula": "CaPtSi", "space_group": "P2_13", "share_of_atoms": 0.167, "formation_energy_eV_per_atom": -1.071, "structure_is_from": "the Materials Project"}], "energy_above_that_mixture_meV_per_atom": 83}, "structure": {"cell": {"a": 7.276, "c": 4.414}, "sites": [["Ca", "3f", 0.4155, 0, 0], ["Pt", "1a", 0, 0, 0], ["In", "3g", 0.7523, 0, 0.5], ["Si", "2d", "1/3", "2/3", 0.5]], "relaxed_in": "r²SCAN", "before_relaxation": {"source": "a calculated one from the Alexandria database", "space_group": "P-62m", "cell": {"a": 7.325, "c": 4.42}, "sites": [["Ca", "3f", 0.4158, 0, 0], ["Pt", "1a", 0, 0, 0], ["In", "3g", 0.7509, 0, 0.5], ["Si", "2d", "1/3", "2/3", 0.5]]}}, "notes_on_the_results": {"notes": ["No moments survive from a start with parallel spins."]}, "run_times": {"relaxation_and_ground_state": ["The learned potential PET-MAD, first guess at the structure, which DFT may not use (9 atoms): 14 s on 4 vCPUs (Intel Xeon).", "r²SCAN single point, 4 runs (9 atoms): from 8 s (200 k-points, light settings) to 35 s (200 k-points, spin-polarised, light settings) on 4 vCPUs (Intel Xeon), summing to 85 s.", "r²SCAN relaxation (9 atoms, 225 k-points, 4 steps): 23 s on 4 vCPUs (Intel Xeon).", "r²SCAN single point with band energies (9 atoms, 324 k-points, bands at 116 k-points): 12 s on 16 vCPUs (AMD EPYC).", "r²SCAN single point with density of states (9 atoms, 112 k-points, 896-point k-mesh for the density of states): 35 s on 4 vCPUs (Intel Xeon).", "r²SCAN+SOC single point with density of states (9 atoms, 112 k-points, 896-point k-mesh for the density of states): 24 s on 16 vCPUs (Intel Xeon).", "Together these used 20 vCPU-minutes."]}}